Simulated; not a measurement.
{"formula": "ZnIn2S4", "space_group": "Fd-3m", "property": "point defect", "of": {"defect": "S on In's site"}, "method": {"name": "HSE06 supercell at one k-point, with the atoms held where r²SCAN left them after a search in PBEsol, and corrected for its size", "program": "VASP 6.6.1, with our DFT code for the band gap and the permittivities, and pydefect 0.10.1 for the correction"}, "notes": ["Only the nearest neighbours are listed, so longer bonds may be left out.", "The remaining notes are on the crystal's structure and ground state.", "The gap in r²SCAN is typically 20 to 30% too narrow, by our tests."], "values": {"host_band_gap_eV": 2.36, "stable_charges": [1, 0, -1], "transition_levels": [{"charges": "+1/0", "above_valence_band_eV": 0.94, "below_conduction_band_eV": 1.42}, {"charges": "0/-1", "above_valence_band_eV": 1.71, "below_conduction_band_eV": 0.65}]}, "structure": {"origin_choice": 2, "cell": {"a": 10.641}, "sites": [["Zn", "8a", 0.125, 0.125, 0.125], ["In", "16d", 0.5, 0.5, 0.5], ["S", "32e", 0.254, 0.254, 0.254]], "relaxed_in": "r²SCAN", "starting_structure": "a calculated one from the Materials Project"}, "ground_state": {"method": "r²SCAN", "program": "our DFT code", "energy_above_hull_meV_per_atom": 0, "magnetic_order": "none"}, "notes_on_the_results": {"notes": ["Charges from +3 to −1 were calculated, in a supercell of 56 atoms whose images lie 10.6 Å apart. There, at one mean-value k-point, away from Γ, VASP relaxed 19 defect structures with PBEsol, and then, with r²SCAN, the best at each charge that the defect held. A relaxation stops, often at its first step in the second functional, once it is predicted to gain under 4 meV more in the first or 8 meV in the second, and that gain is counted. One that runs out of steps may have up to 50 meV left. The size correction (after Kumagai and Oba) uses a static permittivity of 13.0.", "VASP then ran HSE06 on three of the defect's structures and on the perfect cell, with the atoms held. Those are the states that were stable in r²SCAN or might become so, and the hybrid hasn't tested any other charge. The valence-band top is the perfect cell's highest level, moved by r²SCAN's step from its k-point to the true top, and the gap of 2.4 eV is HSE06's by our DFT code.", "As the Fermi level rises through the gap, the defect's charge goes from +1 to 0, then −1. (+1/0) lies 0.94 eV above the valence-band top and 1.42 eV below the conduction-band bottom. (0/−1) lies 1.71 eV above the valence-band top and 0.65 eV below the conduction-band bottom.", "Counting from the valence-band top, the study from r²SCAN's energies, in the same gap, has (+1/0) at 1.12 eV; (0/−1) at 1.79 eV.", "At a charge of +1, it has 6 S at 2.44 to 2.52 Å, where In had 6 S at 2.62 Å. At a charge of 0, with one unpaired electron and 86% of the atoms' spin on three S, it has 2 S at 2.08 Å, where In had 6 S at 2.62 Å (of which 4 S are now 2.87 to 3.08 Å away), and lies 0.7 Å off the site. At a charge of −1, it has 2 S at 2.03 to 2.14 Å, where In had 6 S at 2.62 Å (of which 4 S are now 2.90 to 3.54 Å away), and lies 1.2 Å off the site."], "on_the_method": {"known_error": "This sort of defect wasn't checked systematically, but donors' levels deeper than 0.1 eV were 0.3 eV from measured ones on average, and anion vacancies' 0.5 eV."}}, "run_times": {"this_property": ["Our DFT code, r²SCAN single point (14 atoms, 3×3×3 k-mesh): 7 s on 4 vCPUs (Intel Xeon).", "Our DFT code, HSE06 single point with band energies (14 atoms, 3×3×3 k-mesh, bands at 1 k-point): 37 s on 16 vCPUs (Intel Xeon).", "Our DFT code, r²SCAN single point with band energies (14 atoms, 4×4×4 k-mesh, bands at 4 k-points): 8 s on 4 vCPUs (Intel Xeon).", "Our DFT code, r²SCAN DFPT Γ-point phonons, permittivity and Born charges with their ground state (14 atoms, 4×4×4 k-mesh, further k-points of its own for the field's response): 37 s on 16 vCPUs (AMD EPYC).", "pydefect, finite-size charge corrections, 20 runs: 2 to 3 s each on 4 vCPUs, summing to 52 s.", "Its runs, timed or not, include those on the perfect crystal, and the semilocal search for the defect's structures."]}}